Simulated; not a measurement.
{"material": "amorphous SiO₂/largely crystalline HfO₂ with an oxide layer of 75% V and 25% Zr", "family": "dipole layers between amorphous silica and largely crystalline hafnia", "design": {"dopant": "Zr", "codopant": "V", "share": 75}, "added_cations_1e14_per_cm2": {"V": 5.44, "Zr": 1.81}, "method": "Learned potentials made this structure. NEP89 quenched the two films, and PET-MAD relaxed them, and then, with every mass set to 25 u, melted the middle of the stack at 5000 K, held it at 3200 K for 4.5 ps, cooled it to 1400 K in 9 ps and then to 100 K, and relaxed it. r²SCAN at 500 eV (PAW, Γ point, dipole correction) then relaxed it for up to 12 steps, towards 0.12 eV/Å. Atoms tagged 0 stayed where the potentials put them, and those tagged 2 moved as one body. The undoped stacks' and crystalline oxides' values were calculated beforehand in the DFT code, with the same PAW files. A threshold shift is the vacuum step of a blank, which is the same stack with a layer of HfO₂, less this stack's.", "check_against_measurements": "This method missed its check: for six elements, differences between mean shifts were 0.32 V off, where 0.25 was allowed and predicting no change gives 0.44. That supports a large change's direction, and not its size. The other quantities are unchecked. No measured shift was compared for V. No measured shift was compared for Zr.", "limits": "There is no silicon channel, gate metal or fixed charge, and the layer was put at the interface by hand. The potentials have no explicit long-range electrostatics. PET-MAD's energies favour large dipoles more than r²SCAN's do, so it probably exaggerates differences between layers. The slab's free faces can set its gap. The melt's height is fixed by an assumed volume for each oxide, which the added thickness mostly repeats.", "note": "This is one small glass. Its step scatters from glass to glass by 0.6 to 1.2 V, depending on the layer, so only the mean of many is a prediction. A state's shares are as the DFT code divides it among the atoms, and another division would give other shares.", "zero_of_the_shifts": "The blank only adds HfO₂ to HfO₂, which should shift nothing, yet its vacuum step lies 0.26 ± 0.05 V from that of the stack with no layer, for an unknown cause. So the zero of these shifts is unsure by about that much, and those from the blank were mostly more negative than the measured ones. This layer's mean shift is negative from the blank and positive from the stack with no layer, so the calculation doesn't show which way it moves a threshold.", "threshold_shift_of_all_cells_V": {"mean": -0.141, "standard_error": 0.065, "cells": 125, "mean_from_the_stack_with_no_layer": 0.126}, "r2SCAN": {"vacuum_step_hafnia_less_silica_eV": -1.422, "slab_gap_eV": 2.256, "highest_filled_state_shares": {"Si": 0.0, "O": 0.96, "Hf": 0.04, "V": 0.0, "Zr": 0.0}, "lowest_empty_state_shares": {"Si": 0.0, "O": 0.27, "Hf": 0.03, "V": 0.7, "Zr": 0.0}, "threshold_shift_V": -0.51, "largest_force_left_eV_per_angstrom": 0.099, "dopants": {"V": {"effective_coordination_number": 3.76, "oxygen_bond_angstrom": 1.702, "share_of_its_oxygens_on_Si": 0.1, "share_of_its_oxygens_on_Hf": 0.57}, "Zr": {"effective_coordination_number": 4.67, "oxygen_bond_angstrom": 2.034, "share_of_its_oxygens_on_Si": 0.3, "share_of_its_oxygens_on_Hf": 0.5}}, "Si_O_Si_bridges": 45, "oxygens_on_one_Si": 6, "O_O_bonds": 0}, "structure_from_the_learned_potentials": {"cell_angstrom": [10.5, 10.5, 30.0], "elements": "Si O O O O Si Si O O O Si O Si O O Si Si O Si Si O O O O O O O Si O O Si O O O O O O O Si O Si Si O O Si O Si O O O O Si O O O O Si O O O Si O O Si O O Si O O Si Si Si O Hf Hf O O O O O O O O Hf O Hf O O O O O Hf O Hf O Hf O O O O O Hf Hf O O Hf Hf O O O O O Hf Hf O O O O Hf Hf O O O O Hf Hf O O O O Hf Hf O O Hf Hf O Hf Hf O O O Hf O O O O O V O O O V O V Zr O O O O O O V O O V O O V Zr O", "tags": "000001011011011100101010101100101100001101100101011011011110000110100100221222121111112221212121122121112212111222111122122112111222222112212211111111111111111111111111111", "positions_angstrom": [[2.89, 8.423, 5.936], [7.888, 6.806, 6.284], [8.286, 2.009, 7.262], [9.665, 8.575, 5.788], [4.387, 8.602, 5.36], [9.415, 10.344, 12.066], [6.776, 9.222, 8.817], [4.265, 3.507, 9.873], [2.268, 9.695, 18.291], [8.072, 8.752, 7.954], [2.308, 10.012, 14.233], [8.261, 6.842, 10.493], [1.938, 3.24, 7.003], [7.247, 0.055, 9.578], [9.332, 7.072, 12.962], [8.82, 5.416, 10.07], [1.843, 8.073, 8.477], [3.144, 2.26, 6.523], [8.23, 7.635, 11.862], [1.388, 6.0, 6.478], [6.11, 1.991, 10.672], [4.971, 0.527, 5.771], [2.138, 9.492, 12.688], [1.742, 9.541, 5.579], [10.456, 2.747, 11.072], [8.966, 5.626, 8.472], [4.084, 8.021, 11.762], [0.586, 4.193, 11.426], [0.643, 9.047, 7.936], [0.4, 2.81, 6.699], [0.53, 1.459, 10.229], [2.182, 4.626, 6.24], [0.482, 2.852, 15.007], [0.55, 6.814, 14.685], [7.006, 9.18, 5.526], [5.868, 2.868, 6.215], [1.496, 6.551, 8.009], [10.315, 5.756, 6.18], [2.464, 8.252, 11.663], [6.029, 8.275, 9.919], [8.16, 8.385, 6.359], [6.874, 0.637, 11.05], [8.227, 0.95, 11.893], [10.125, 0.452, 6.308], [8.85, 5.644, 6.849], [2.165, 1.638, 10.207], [0.329, 9.528, 6.398], [2.102, 8.34, 10.064], [4.987, 1.571, 8.274], [7.944, 4.417, 11.064], [1.528, 7.035, 12.217], [9.874, 1.693, 7.28], [0.171, 0.187, 11.115], [5.842, 10.1, 11.786], [2.157, 7.042, 5.5], [6.693, 7.684, 12.397], [5.604, 8.514, 11.477], [2.171, 4.125, 11.146], [7.505, 9.192, 18.669], [5.635, 9.435, 7.69], [4.702, 1.822, 6.682], [6.578, 3.609, 8.576], [3.113, 8.473, 7.553], [0.382, 6.378, 13.162], [1.1, 9.67, 15.366], [1.97, 3.516, 8.588], [2.71, 3.168, 9.968], [10.328, 1.296, 8.765], [8.047, 4.34, 6.385], [5.526, 2.656, 9.358], [7.188, 3.207, 7.107], [5.518, 9.542, 6.077], [3.442, 2.194, 22.812], [10.441, 0.723, 24.205], [2.377, 2.641, 15.612], [6.937, 2.193, 22.816], [5.186, 4.681, 24.582], [5.192, 7.122, 24.632], [5.472, 8.398, 20.936], [5.193, 9.93, 24.578], [5.02, 0.083, 19.806], [3.581, 2.149, 18.981], [6.352, 1.776, 18.343], [5.114, 3.517, 18.016], [6.169, 0.162, 16.289], [7.324, 5.178, 20.549], [10.438, 4.721, 22.625], [10.436, 7.445, 22.819], [10.446, 9.972, 22.62], [8.393, 4.276, 14.056], [1.694, 9.927, 24.576], [6.956, 9.888, 20.408], [3.438, 4.722, 22.626], [3.83, 1.342, 20.834], [10.439, 2.196, 22.818], [9.101, 8.059, 19.001], [7.924, 9.028, 15.068], [3.439, 7.442, 22.822], [8.687, 4.681, 24.58], [8.706, 8.838, 20.951], [6.944, 7.44, 22.813], [0.45, 10.308, 17.265], [4.838, 0.508, 17.746], [5.358, 5.758, 20.981], [1.693, 1.869, 24.628], [3.442, 0.723, 24.203], [10.319, 0.453, 20.723], [8.685, 7.125, 24.64], [2.598, 7.104, 16.806], [6.81, 4.162, 18.931], [8.476, 3.551, 20.828], [3.445, 9.967, 22.621], [6.94, 5.975, 24.209], [8.688, 3.311, 23.107], [7.934, 1.368, 14.638], [5.855, 5.167, 13.417], [8.316, 0.916, 20.449], [9.119, 0.579, 16.746], [6.938, 0.725, 24.207], [8.689, 8.561, 23.104], [5.086, 2.765, 21.069], [1.687, 4.677, 24.58], [8.693, 9.934, 24.572], [4.124, 5.135, 18.595], [2.222, 5.646, 18.4], [1.689, 8.558, 23.104], [4.914, 6.715, 15.475], [10.215, 1.882, 19.166], [10.428, 9.711, 19.176], [5.187, 1.874, 24.635], [5.188, 3.313, 23.107], [5.192, 8.559, 23.106], [1.683, 7.12, 24.634], [6.94, 9.971, 22.624], [10.434, 5.973, 24.21], [8.186, 2.552, 19.045], [1.518, 1.474, 17.113], [1.69, 3.311, 23.105], [3.436, 5.973, 24.212], [3.479, 9.016, 14.826], [8.687, 1.874, 24.634], [6.94, 4.718, 22.625], [1.548, 2.676, 18.883], [8.668, 6.348, 19.801], [5.795, 4.252, 16.175], [6.154, 6.902, 18.835], [3.513, 4.261, 14.766], [9.902, 9.935, 13.523], [3.868, 7.956, 16.148], [0.744, 7.222, 18.959], [1.998, 4.005, 17.245], [6.592, 2.767, 12.949], [7.736, 0.093, 15.719], [9.872, 8.457, 16.968], [4.996, 6.998, 19.938], [9.111, 2.892, 15.408], [4.564, 8.936, 17.318], [3.192, 7.351, 19.529], [8.717, 9.064, 11.385], [10.381, 5.269, 10.465], [8.823, 3.3, 17.276], [1.508, 4.42, 19.766], [1.857, 8.476, 19.436], [1.709, 1.477, 20.711], [4.214, 2.099, 16.639], [4.996, 5.046, 14.921], [1.624, 9.061, 20.987], [2.655, 1.054, 14.384], [7.245, 4.174, 12.772], [9.9, 8.452, 14.938], [0.376, 4.787, 12.917]]}, "structure_after_r2SCAN": {"cell_angstrom": [10.5, 10.5, 30.0], "elements": "Si O O O O Si Si O O O Si O Si O O Si Si O Si Si O O O O O O O Si O O Si O O O O O O O Si O Si Si O O Si O Si O O O O Si O O O O Si O O O Si O O Si O O Si O O Si Si Si O Hf Hf O O O O O O O O Hf O Hf O O O O O Hf O Hf O Hf O O O O O Hf Hf O O Hf Hf O O O O O Hf Hf O O O O Hf Hf O O O O Hf Hf O O O O Hf Hf O O Hf Hf O Hf Hf O O O Hf O O O O O V O O O V O V Zr O O O O O O V O O V O O V Zr O", "tags": "000001011011011100101010101100101100001101100101011011011110000110100100221222121111112221212121122121112212111222111122122112111222222112212211111111111111111111111111111", "positions_angstrom": [[2.89, 8.423, 5.936], [7.888, 6.806, 6.284], [8.286, 2.009, 7.262], [9.665, 8.575, 5.788], [4.387, 8.602, 5.36], [9.476, 10.335, 12.025], [6.776, 9.222, 8.817], [4.283, 3.51, 9.862], [2.543, 9.86, 18.176], [8.072, 8.752, 7.954], [2.541, 10.113, 14.164], [8.288, 6.765, 10.572], [1.938, 3.24, 7.003], [7.259, 0.054, 9.566], [9.408, 7.085, 12.992], [8.858, 5.37, 10.065], [1.843, 8.073, 8.477], [3.144, 2.26, 6.523], [8.281, 7.618, 11.901], [1.388, 6.0, 6.478], [6.124, 1.988, 10.668], [4.971, 0.527, 5.771], [2.279, 9.549, 12.653], [1.742, 9.541, 5.579], [10.515, 2.718, 11.099], [8.966, 5.626, 8.472], [4.144, 8.002, 11.74], [0.63, 4.181, 11.422], [0.643, 9.047, 7.936], [0.4, 2.81, 6.699], [0.566, 1.449, 10.21], [2.182, 4.626, 6.24], [0.752, 2.959, 14.957], [0.66, 6.841, 14.685], [7.006, 9.18, 5.526], [5.868, 2.868, 6.215], [1.496, 6.551, 8.009], [10.315, 5.756, 6.18], [2.534, 8.276, 11.642], [6.082, 8.258, 9.93], [8.16, 8.385, 6.359], [6.903, 0.64, 11.036], [8.281, 0.932, 11.842], [10.125, 0.452, 6.308], [8.85, 5.644, 6.849], [2.201, 1.624, 10.178], [0.329, 9.528, 6.398], [2.136, 8.354, 10.055], [4.987, 1.571, 8.274], [8.015, 4.308, 11.015], [1.583, 7.085, 12.217], [9.874, 1.693, 7.28], [0.22, 0.148, 11.056], [5.879, 10.103, 11.78], [2.157, 7.042, 5.5], [6.747, 7.716, 12.428], [5.661, 8.511, 11.485], [2.212, 4.108, 11.147], [7.756, 9.423, 18.604], [5.635, 9.435, 7.69], [4.702, 1.822, 6.682], [6.578, 3.609, 8.576], [3.113, 8.473, 7.553], [0.458, 6.399, 13.163], [1.328, 9.758, 15.276], [1.97, 3.516, 8.588], [2.734, 3.159, 9.954], [10.328, 1.296, 8.765], [8.047, 4.34, 6.385], [5.536, 2.651, 9.355], [7.188, 3.207, 7.107], [5.518, 9.542, 6.077], [3.71, 2.482, 22.729], [10.71, 1.012, 24.122], [2.656, 2.771, 15.535], [7.206, 2.482, 22.734], [5.455, 4.969, 24.499], [5.461, 7.411, 24.55], [5.746, 8.633, 20.855], [5.462, 10.219, 24.495], [5.259, 0.297, 19.766], [3.825, 2.345, 18.927], [6.609, 1.944, 18.291], [5.341, 3.684, 18.004], [6.41, 0.284, 16.254], [7.547, 5.438, 20.448], [10.707, 5.01, 22.542], [10.704, 7.733, 22.737], [10.715, 10.261, 22.538], [8.572, 4.086, 13.971], [1.962, 10.216, 24.493], [7.208, 10.141, 20.332], [3.707, 5.011, 22.543], [4.076, 1.571, 20.784], [10.708, 2.485, 22.736], [9.35, 8.284, 18.944], [8.111, 9.08, 15.038], [3.708, 7.731, 22.739], [8.956, 4.97, 24.497], [9.005, 9.131, 20.867], [7.212, 7.729, 22.73], [0.739, 10.462, 17.156], [5.096, 0.666, 17.702], [5.575, 6.008, 20.971], [1.962, 2.158, 24.545], [3.711, 1.012, 24.12], [10.556, 0.657, 20.625], [8.954, 7.414, 24.557], [2.864, 7.276, 16.717], [7.041, 4.362, 18.864], [8.726, 3.828, 20.746], [3.714, 10.256, 22.538], [7.208, 6.263, 24.126], [8.956, 3.6, 23.024], [8.088, 1.387, 14.532], [6.143, 5.208, 13.405], [8.556, 1.164, 20.382], [9.431, 0.79, 16.543], [7.207, 1.014, 24.124], [8.958, 8.849, 23.022], [5.354, 2.994, 20.972], [1.956, 4.966, 24.498], [8.962, 10.222, 24.49], [4.392, 5.342, 18.54], [2.489, 5.82, 18.331], [1.957, 8.847, 23.021], [5.188, 6.85, 15.409], [10.449, 2.104, 19.101], [10.702, 9.923, 19.064], [5.456, 2.163, 24.552], [5.457, 3.602, 23.024], [5.461, 8.848, 23.023], [1.952, 7.408, 24.551], [7.209, 10.259, 22.541], [10.703, 6.262, 24.127], [8.423, 2.782, 18.999], [1.765, 1.642, 17.056], [1.959, 3.6, 23.022], [3.705, 6.261, 24.129], [3.749, 9.164, 14.763], [8.956, 2.162, 24.551], [7.209, 5.007, 22.542], [1.79, 2.865, 18.811], [8.952, 6.587, 19.784], [6.025, 4.378, 16.157], [6.49, 7.047, 18.856], [3.768, 4.398, 14.709], [10.026, 10.012, 13.484], [4.158, 8.106, 16.085], [1.007, 7.42, 18.867], [2.28, 4.179, 17.177], [6.612, 2.709, 12.963], [7.958, 0.166, 15.654], [10.082, 8.643, 16.91], [5.262, 7.218, 19.89], [9.392, 2.836, 15.409], [4.849, 9.062, 17.282], [3.453, 7.557, 19.456], [8.781, 9.031, 11.394], [10.426, 5.228, 10.431], [9.074, 3.474, 17.203], [1.77, 4.611, 19.697], [2.116, 8.669, 19.348], [1.954, 1.655, 20.621], [4.446, 2.224, 16.593], [5.256, 5.168, 14.891], [1.88, 9.284, 20.893], [2.871, 1.161, 14.317], [7.381, 4.056, 12.748], [10.096, 8.536, 14.897], [0.439, 4.817, 12.897]]}, "run_times": ["melt and quench of 2 cells with the learned potential PET-MAD, 64 runs (171 atoms): 2,370 to 6,006 s each on 4 vCPUs (AMD EPYC, Intel Xeon).", "r²SCAN relaxation, 128 runs (171 atoms): 114 to 1,258 s each on 16 vCPUs (AMD EPYC, Intel Xeon).", "HSE06 single point, 3 runs (171 atoms): 1,173 to 1,382 s each on 16 vCPUs (Intel Xeon)."]}